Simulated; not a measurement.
{"formula": "CsCuPu2S4", "space_group": "Cmcm", "property": "magnetic ordering temperature, exchange couplings and magnons", "method": {"name": "r²SCAN fit to collinear orders' energies, with a classical Monte Carlo", "program": "The DFT code and UppASD 6.0.2", "known_error": "Our tests had too few crystals with such spins to give its error."}, "notes": ["These values belong to the calculated collinear order, which may well not be the real one, and another order would have others.", "The couplings are from the energies of collinear orders, with the relaxed crystal held. 17 runs were made, in cells of up to 32 atoms. The k-meshes have 48 to 96 points.", "The Curie–Weiss temperature is much rougher than an ordering temperature, and can have the wrong sign where couplings compete.", "With the same couplings, quantum spins S would have mean-field and Curie–Weiss temperatures (S + 1)/S times as large as these classical ones.", "The remaining notes are on the crystal's structure and ground state.", "A partly filled 5f shell has several states in r²SCAN, and a calculation can end in one that is up to 0.1 eV per atom above the lowest, with another gap and another ranking of the magnetic orders.", "r²SCAN puts the filled 5f levels of plutonium too high and the empty ones too low, so the real gap may be much wider than r²SCAN's.", "r²SCAN can choose the wrong magnetic order, or give one to a crystal that really has none."], "caution": "Some of these results are doubtful; see the notes after them.", "structure": {"cell": {"a": 4.063, "b": 14.421, "c": 13.909}, "sites": [["Cs", "4c", 0, 0.1049, 0.25], ["Cu", "4c", 0, 0.8318, 0.25], ["Pu", "8f", 0, 0.3676, 0.0584], ["S", "4a", 0, 0, 0], ["S", "4c", 0, 0.4166, 0.25], ["S", "8f", 0, 0.2536, 0.6081]], "relaxed_in": "r²SCAN", "starting_structure": "a calculated one from the Alexandria database"}, "values": {"curie_temperature_K": null}, "ground_state": {"method": "r²SCAN", "program": "dft", "energy_above_hull_meV_per_atom": 0, "magnetic_order": "ferromagnetic", "kind_of_order_is_decided_in_this_method": false}, "notes_on_the_results": {"notes": ["The fit is too poor for any of the figures below to be given as a value. Such a misfit comes from couplings of more than two spins, from orbitals that are filled differently in different orders, or from longer couplings than could be fitted.", "They are fitted to E = −Σ J e·e over pairs of unit vectors, so a positive J favours parallel spins. There are 7 couplings, out to 7.5 Å, which take in those of longer bonds. Of the couplings, 5 are too small to tell from none, and taken as none. The fit has no separate term for one bond within that reach, at 7.16 Å, so its coupling is either missing or taken in by others. The model lacks a coupling between spins two steps apart along a row of neighbours, at 8.1 Å, which no order in a merely doubled cell can show. The fit misses the energies by 19 meV per spin, where those energies span 100 meV per spin. The spins are Pu 5.0 μB, by the orders' net moments. In this method it is a metal, whose couplings can reach much further than these cells show, so the fit is rougher than an insulator's. Spin–orbit coupling is left out, and the functional describes the f moments of Pu badly, so what follows may be far from the truth.", "The chief couplings in meV, each with the first atom's number of such neighbours: Pu–Pu +31.1 (1 at 5.33 Å), +13.1 (2 at 6.70 Å).", "All of one atom's couplings add up to: Pu +57.4 meV.", "In the model this order is stable against every small turn, so no spiral, canting or other order lies lower.", "In a classical Monte Carlo (UppASD) it orders at 7.6 K, against 222 K in mean field. Its couplings of over a twentieth of the strongest join the spins only into chains. The Monte Carlo's figure then rests on what little holds the order together, and on the shape of the sample that was simulated, so it isn't given as a value. Whether and where the real crystal orders would also depend on quantum fluctuations and on the anisotropy, which is left out. The Curie–Weiss temperature is +222 K.", "Magnons, by UppASD's linear spin-wave theory without anisotropy: their band is 46 meV wide, and some spins twist almost freely, at least in one direction, so no stiffness is given for the long waves. The higher magnons would be broadened by the electrons' spin flips.", "The remaining notes are on the crystal's structure and ground state.", "The ground state's moments on plutonium are the spins alone, without the orbital moments that spin–orbit coupling brings. The real moments on plutonium, and their order, may be quite different, or they may vanish.", "The magnetic order is undecided, since the lowest states are too close to rank with confidence.", "The gap depends on the order: in r²SCAN and on the same k-points, another state, with opposed spins and no net moment, has a gap of 0.54 eV."]}, "run_times": {"this_property": ["r²SCAN single point, 17 runs (spin-polarised): from 79 s (16 atoms, 96 k-points) to 6.0 min (32 atoms, 48 k-points) on 16 vCPUs, summing to 57 min.", "UppASD, classical Heisenberg Monte Carlo temperature scan with the model's ground state and spin waves (4 spins and 6 couplings per cell, supercells of some thousands of spins): 18 s on 16 vCPUs (AMD EPYC).", "Together these used 15 vCPU-hours."]}}